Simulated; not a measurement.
{"material": "amorphous La₀.₈P₀.₂O₁.₇ on 4H-SiC", "family": "amorphous insulators on GaN and silicon carbide", "design": {"channel": "4H-SiC", "host": "La", "guest": "P", "share": 0.2, "nitrogen": 0}, "what": "one periodic stack of partly crystallised La₀.₈P₀.₂O₁.₇ and 4H-SiC(0001), with two interfaces", "formula": "La27C120H24O70P7Si120", "method": "Quenched from the melt with the learned potential PET-MAD, and partly relaxed in r²SCAN with the channel's inner planes held. The barriers use this stack's line-up, HSE06 edges for the channel, and dielectric-dependent PBE0 edges for the vibrating glass. The channel is two mirrored halves, whose backs are capped with hydrogen and face each other across a gap.", "check_against_measurements": {"summary": "Barriers for holes were compared with 18 photoemission values from three groups, mostly of simple oxides on GaN. A change of insulator within one group's values was 0.63 eV off, against 1.03 eV for predicting no change, but among the metal oxides alone it was hardly better than predicting no change. Barriers for electrons failed the same check (1.6 eV off, no better than no change), and oxynitrides, the interface's own dipole and the other properties are unchecked.", "properties": {"barrier for holes": {"bar": "missed, with an error in a change of 0.63 eV, where 0.5 was allowed and predicting no change gives 1.03", "least_change_taken_as_resolved": "0.65 eV"}}, "failed": {"barrier for electrons": "an error in a change of 1.63 eV, against a bar of 0.50 and 1.60 for predicting no change"}}, "known_limit": "Against 12 measured cases on GaN and SiC, ten of this method's conduction edges were within about 0.8 eV, as often high as low. MgO's was about 3 eV too low, and that of an oxide of Al and Ti 1.5 eV too high. So a change in the barrier for electrons between insulators was no better than predicting none.", "caveats": ["By our own rule, a cell is partly crystallised if its cations' strongest Bragg peak is over half a perfect crystal's. Glassy ones have 0.15 to 0.4 of it, and some lie between.", "The hybrid's gaps of these glasses can miss those of real films by about 2 eV either way. Silica's is 9.9 eV against a measured 8.9 (Afanas'ev and Stesmans, 2000), and MgO's barriers on GaN are 2.3 eV for holes and 0.1 for electrons, against a measured 1.2 and 2.8 (Supardan and colleagues, 2019)."], "quench_ps": 13.8, "partly_crystallised": true, "strongest_bragg_peak_of_the_cations": 0.547, "barriers_ev": {"electrons": 1.061, "holes": 1.676}, "r2scan_gap_at_one_k_point_ev": 0.067, "largest_force_left_ev_angstrom": 0.05, "structure_from_learned_potential": {"lattice_angstrom": [[9.228, 5.328, 0.0], [-9.228, 5.328, 0.0], [0.0, 0.0, 46.478]], "sites_fractional": [["Si", 0.0015, 0.505, 0.5902], ["Si", 0.1681, 0.8333, 0.5909], ["Si", 0.002, 0.0009, 0.5913], ["Si", 0.1675, 0.3303, 0.5898], ["Si", 0.3308, 0.6599, 0.5902], ["Si", 0.3368, 0.1648, 0.5901], ["Si", 0.4983, 0.4954, 0.5892], ["Si", 0.6648, 0.8318, 0.5915], ["Si", 0.4984, 0.9974, 0.5856], ["Si", 0.6678, 0.332, 0.5896], ["Si", 0.83, 0.6674, 0.5917], ["Si", 0.8355, 0.1705, 0.5895], ["C", 0.1685, 0.6677, 0.576], ["C", 0.3329, 0.9983, 0.5753], ["C", 0.1686, 0.1646, 0.5762], ["C", 0.3323, 0.4968, 0.5755], ["C", 0.4986, 0.8296, 0.5762], ["C", 0.5026, 0.3305, 0.5758], ["C", 0.6651, 0.6669, 0.5764], ["C", 0.8331, 0.0011, 0.5775], ["C", 0.6675, 0.166, 0.5759], ["C", 0.8317, 0.5002, 0.5768], ["C", 0.9997, 0.8328, 0.5771], ["C", 0.0008, 0.3351, 0.5764], ["Si", 0.1668, 0.6668, 0.5358], ["Si", 0.3327, 0.9994, 0.535], ["Si", 0.1669, 0.1661, 0.5359], ["Si", 0.3329, 0.4994, 0.5355], ["Si", 0.4995, 0.8322, 0.5354], ["Si", 0.5006, 0.333, 0.5355], ["Si", 0.6667, 0.6671, 0.536], ["Si", 0.8336, 0.0001, 0.5362], ["Si", 0.6669, 0.1667, 0.535], ["Si", 0.8328, 0.5005, 0.536], ["Si", 0.9998, 0.8332, 0.5364], ["Si", 0.0003, 0.3338, 0.5357], ["C", 0.1667, 0.5, 0.522], ["C", 0.3333, 0.8333, 0.522], ["C", 0.1667, 1.0, 0.522], ["C", 0.3333, 0.3333, 0.522], ["C", 0.5, 0.6667, 0.522], ["C", 0.5, 0.1667, 0.522], ["C", 0.6667, 0.5, 0.522], ["C", 0.8333, 0.8333, 0.522], ["C", 0.6667, 1.0, 0.522], ["C", 0.8333, 0.3333, 0.522], ["C", 0.0, 0.6667, 0.522], ["C", 0.0, 0.1667, 0.522], ["Si", 0.1667, 0.5, 0.4813], ["Si", 0.3333, 0.8333, 0.4813], ["Si", 0.1667, 1.0, 0.4813], ["Si", 0.3333, 0.3333, 0.4813], ["Si", 0.5, 0.6667, 0.4813], ["Si", 0.5, 0.1667, 0.4813], ["Si", 0.6667, 0.5, 0.4813], ["Si", 0.8333, 0.8333, 0.4813], ["Si", 0.6667, 1.0, 0.4813], ["Si", 0.8333, 0.3333, 0.4813], ["Si", 0.0, 0.6667, 0.4813], ["Si", 0.0, 0.1667, 0.4813], ["C", 0.1667, 0.6667, 0.4677], ["C", 0.3333, 0.0, 0.4677], ["C", 0.1667, 0.1667, 0.4677], ["C", 0.3333, 0.5, 0.4677], ["C", 0.5, 0.8333, 0.4677], ["C", 0.5, 0.3333, 0.4677], ["C", 0.6667, 0.6667, 0.4677], ["C", 0.8333, 0.0, 0.4677], ["C", 0.6667, 0.1667, 0.4677], ["C", 0.8333, 0.5, 0.4677], ["C", 0.0, 0.8333, 0.4677], ["C", 0.0, 0.3333, 0.4677], ["Si", 0.1667, 0.6667, 0.4271], ["Si", 0.3333, 0.0, 0.4271], ["Si", 0.1667, 0.1667, 0.4271], ["Si", 0.3333, 0.5, 0.4271], ["Si", 0.5, 0.8333, 0.4271], ["Si", 0.5, 0.3333, 0.4271], ["Si", 0.6667, 0.6667, 0.4271], ["Si", 0.8333, 0.0, 0.4271], ["Si", 0.6667, 0.1667, 0.4271], ["Si", 0.8333, 0.5, 0.4271], ["Si", 0.0, 0.8333, 0.4271], ["Si", 0.0, 0.3333, 0.4271], ["C", 1.0, 0.5, 0.4137], ["C", 0.1667, 0.8333, 0.4137], ["C", 0.0, 0.0, 0.4137], ["C", 0.1667, 0.3333, 0.4137], ["C", 0.3333, 0.6667, 0.4137], ["C", 0.3333, 0.1667, 0.4137], ["C", 0.5, 0.5, 0.4137], ["C", 0.6667, 0.8333, 0.4137], ["C", 0.5, 1.0, 0.4137], ["C", 0.6667, 0.3333, 0.4137], ["C", 0.8333, 0.6667, 0.4137], ["C", 0.8333, 0.1667, 0.4137], ["Si", 1.0, 0.5, 0.3729], ["Si", 0.1667, 0.8333, 0.3729], ["Si", 0.0, 0.0, 0.3729], ["Si", 0.1667, 0.3333, 0.3729], ["Si", 0.3333, 0.6667, 0.3729], ["Si", 0.3333, 0.1667, 0.3729], ["Si", 0.5, 0.5, 0.3729], ["Si", 0.6667, 0.8333, 0.3729], ["Si", 0.5, 1.0, 0.3729], ["Si", 0.6667, 0.3333, 0.3729], ["Si", 0.8333, 0.6667, 0.3729], ["Si", 0.8333, 0.1667, 0.3729], ["C", 0.1667, 0.6667, 0.3594], ["C", 0.3333, 0.0, 0.3594], ["C", 0.1667, 0.1667, 0.3594], ["C", 0.3333, 0.5, 0.3594], ["C", 0.5, 0.8333, 0.3594], ["C", 0.5, 0.3333, 0.3594], ["C", 0.6667, 0.6667, 0.3594], ["C", 0.8333, 0.0, 0.3594], ["C", 0.6667, 0.1667, 0.3594], ["C", 0.8333, 0.5, 0.3594], ["C", 0.0, 0.8333, 0.3594], ["C", 0.0, 0.3333, 0.3594], ["H", 0.1667, 0.6667, 0.3363], ["H", 0.3333, 0.0, 0.3363], ["H", 0.1667, 0.1667, 0.3363], ["H", 0.3333, 0.5, 0.3363], ["H", 0.5, 0.8333, 0.3363], ["H", 0.5, 0.3333, 0.3363], ["H", 0.6667, 0.6667, 0.3363], ["H", 0.8333, 0.0, 0.3363], ["H", 0.6667, 0.1667, 0.3363], ["H", 0.8333, 0.5, 0.3363], ["H", 0.0, 0.8333, 0.3363], ["H", 0.0, 0.3333, 0.3363], ["Si", 0.0051, 0.5063, 0.9986], ["Si", 0.1668, 0.8366, 0.9991], ["Si", 0.0014, 0.0029, 0.9994], ["Si", 0.1664, 0.3333, 0.9986], ["Si", 0.3398, 0.6654, 0.999], ["Si", 0.3356, 0.1696, 0.9994], ["Si", 0.5074, 0.4996, 0.0008], ["Si", 0.6713, 0.8295, 0.0005], ["Si", 0.5001, 0.9979, 0.9997], ["Si", 0.6709, 0.3334, 0.9991], ["Si", 0.8351, 0.666, 0.9997], ["Si", 0.8301, 0.1624, 0.9997], ["C", 0.1726, 0.6704, 0.0126], ["C", 0.3344, 0.001, 0.0131], ["C", 0.1685, 0.1689, 0.0132], ["C", 0.3354, 0.4981, 0.0131], ["C", 0.5032, 0.8326, 0.0133], ["C", 0.5037, 0.3321, 0.014], ["C", 0.6701, 0.6655, 0.0148], ["C", 0.8345, 0.9998, 0.014], ["C", 0.666, 0.1648, 0.0136], ["C", 0.8366, 0.5002, 0.0132], ["C", 0.0013, 0.835, 0.0136], ["C", 0.9996, 0.3339, 0.0123], ["Si", 0.1677, 0.6674, 0.0534], ["Si", 0.3334, 0.0002, 0.0537], ["Si", 0.167, 0.1673, 0.0537], ["Si", 0.3333, 0.4995, 0.0537], ["Si", 0.5003, 0.8331, 0.0538], ["Si", 0.5007, 0.3329, 0.054], ["Si", 0.6675, 0.6665, 0.0544], ["Si", 0.8336, 0.0, 0.0541], ["Si", 0.6664, 0.1663, 0.0539], ["Si", 0.8339, 0.4999, 0.0537], ["Si", 0.0002, 0.8337, 0.0538], ["Si", 0.9998, 0.3335, 0.0533], ["C", 0.1667, 0.5, 0.0676], ["C", 0.3333, 0.8333, 0.0676], ["C", 0.1667, 1.0, 0.0676], ["C", 0.3333, 0.3333, 0.0676], ["C", 0.5, 0.6667, 0.0676], ["C", 0.5, 0.1667, 0.0676], ["C", 0.6667, 0.5, 0.0676], ["C", 0.8333, 0.8333, 0.0676], ["C", 0.6667, 1.0, 0.0676], ["C", 0.8333, 0.3333, 0.0676], ["C", 0.0, 0.6667, 0.0676], ["C", 0.0, 0.1667, 0.0676], ["Si", 0.1667, 0.5, 0.1083], ["Si", 0.3333, 0.8333, 0.1083], ["Si", 0.1667, 1.0, 0.1083], ["Si", 0.3333, 0.3333, 0.1083], ["Si", 0.5, 0.6667, 0.1083], ["Si", 0.5, 0.1667, 0.1083], ["Si", 0.6667, 0.5, 0.1083], ["Si", 0.8333, 0.8333, 0.1083], ["Si", 0.6667, 1.0, 0.1083], ["Si", 0.8333, 0.3333, 0.1083], ["Si", 0.0, 0.6667, 0.1083], ["Si", 0.0, 0.1667, 0.1083], ["C", 0.1667, 0.6667, 0.1219], ["C", 0.3333, 0.0, 0.1219], ["C", 0.1667, 0.1667, 0.1219], ["C", 0.3333, 0.5, 0.1219], ["C", 0.5, 0.8333, 0.1219], ["C", 0.5, 0.3333, 0.1219], ["C", 0.6667, 0.6667, 0.1219], ["C", 0.8333, 0.0, 0.1219], ["C", 0.6667, 0.1667, 0.1219], ["C", 0.8333, 0.5, 0.1219], ["C", 0.0, 0.8333, 0.1219], ["C", 0.0, 0.3333, 0.1219], ["Si", 0.1667, 0.6667, 0.1625], ["Si", 0.3333, 0.0, 0.1625], ["Si", 0.1667, 0.1667, 0.1625], ["Si", 0.3333, 0.5, 0.1625], ["Si", 0.5, 0.8333, 0.1625], ["Si", 0.5, 0.3333, 0.1625], ["Si", 0.6667, 0.6667, 0.1625], ["Si", 0.8333, 0.0, 0.1625], ["Si", 0.6667, 0.1667, 0.1625], ["Si", 0.8333, 0.5, 0.1625], ["Si", 0.0, 0.8333, 0.1625], ["Si", 0.0, 0.3333, 0.1625], ["C", 1.0, 0.5, 0.1759], ["C", 0.1667, 0.8333, 0.1759], ["C", 0.0, 0.0, 0.1759], ["C", 0.1667, 0.3333, 0.1759], ["C", 0.3333, 0.6667, 0.1759], ["C", 0.3333, 0.1667, 0.1759], ["C", 0.5, 0.5, 0.1759], ["C", 0.6667, 0.8333, 0.1759], ["C", 0.5, 1.0, 0.1759], ["C", 0.6667, 0.3333, 0.1759], ["C", 0.8333, 0.6667, 0.1759], ["C", 0.8333, 0.1667, 0.1759], ["Si", 1.0, 0.5, 0.2167], ["Si", 0.1667, 0.8333, 0.2167], ["Si", 0.0, 0.0, 0.2167], ["Si", 0.1667, 0.3333, 0.2167], ["Si", 0.3333, 0.6667, 0.2167], ["Si", 0.3333, 0.1667, 0.2167], ["Si", 0.5, 0.5, 0.2167], ["Si", 0.6667, 0.8333, 0.2167], ["Si", 0.5, 1.0, 0.2167], ["Si", 0.6667, 0.3333, 0.2167], ["Si", 0.8333, 0.6667, 0.2167], ["Si", 0.8333, 0.1667, 0.2167], ["C", 0.1667, 0.6667, 0.2303], ["C", 0.3333, 0.0, 0.2303], ["C", 0.1667, 0.1667, 0.2303], ["C", 0.3333, 0.5, 0.2303], ["C", 0.5, 0.8333, 0.2303], ["C", 0.5, 0.3333, 0.2303], ["C", 0.6667, 0.6667, 0.2303], ["C", 0.8333, 0.0, 0.2303], ["C", 0.6667, 0.1667, 0.2303], ["C", 0.8333, 0.5, 0.2303], ["C", 0.0, 0.8333, 0.2303], ["C", 0.0, 0.3333, 0.2303], ["H", 0.1667, 0.6667, 0.2533], ["H", 0.3333, 0.0, 0.2533], ["H", 0.1667, 0.1667, 0.2533], ["H", 0.3333, 0.5, 0.2533], ["H", 0.5, 0.8333, 0.2533], ["H", 0.5, 0.3333, 0.2533], ["H", 0.6667, 0.6667, 0.2533], ["H", 0.8333, 0.0, 0.2533], ["H", 0.6667, 0.1667, 0.2533], ["H", 0.8333, 0.5, 0.2533], ["H", 0.0, 0.8333, 0.2533], ["H", 0.0, 0.3333, 0.2533], ["O", 0.8425, 0.3556, 0.6684], ["O", 0.9991, 0.0085, 0.9648], ["La", 0.5001, 0.1743, 0.9344], ["La", 0.7471, 0.7784, 0.8048], ["La", 0.2687, 0.7604, 0.7917], ["O", 0.4559, 0.9501, 0.905], ["O", 0.3151, 0.4149, 0.6791], ["La", 0.5815, 0.7909, 0.7306], ["O", 0.4912, 0.4753, 0.623], ["O", 0.9253, 0.4098, 0.8792], ["O", 0.3312, 0.342, 0.8815], ["O", 0.0711, 0.7474, 0.8991], ["O", 0.2667, 0.1694, 0.7314], ["O", 0.1207, 0.5646, 0.8262], ["O", 0.2714, 0.7062, 0.738], ["O", 0.5516, 0.799, 0.6826], ["La", 0.5563, 0.5932, 0.6637], ["O", 0.1623, 0.3383, 0.9632], ["O", 0.8465, 0.1257, 0.9039], ["O", 0.5606, 0.5163, 0.792], ["La", 0.8277, 0.9678, 0.6643], ["O", 0.1919, 0.5123, 0.9094], ["O", 0.6392, 0.8502, 0.8547], ["La", 0.8437, 0.2206, 0.7174], ["O", 0.8102, 0.7767, 0.7592], ["O", 0.6775, 0.6366, 0.857], ["O", 0.4287, 0.2196, 0.805], ["P", 0.1057, 0.6097, 0.7339], ["O", 0.7689, 0.8228, 0.8965], ["O", 0.0719, 0.4747, 0.7155], ["La", 0.957, 0.8361, 0.9336], ["P", 0.6405, 0.7348, 0.8756], ["O", 0.0766, 0.2465, 0.834], ["La", 0.9685, 0.337, 0.9328], ["O", 0.8165, 0.1505, 0.9647], ["La", 0.9955, 0.3294, 0.7939], ["La", 0.2026, 0.4658, 0.8608], ["O", 0.0373, 0.9465, 0.6838], ["O", 0.3452, 0.1365, 0.8622], ["O", 0.9554, 0.8687, 0.832], ["O", 0.5165, 0.5497, 0.7273], ["O", 0.2879, 0.4308, 0.7805], ["O", 0.6553, 0.8343, 0.6262], ["O", 0.3336, 0.6538, 0.625], ["P", 0.2799, 0.1769, 0.89], ["O", 0.4958, 0.9921, 0.9643], ["O", 0.8282, 0.1891, 0.6259], ["La", 0.127, 0.4632, 0.6598], ["O", 0.3454, 0.1558, 0.6244], ["O", 0.5912, 0.0011, 0.7563], ["O", 0.4008, 0.5225, 0.8285], ["La", 0.6635, 0.9525, 0.9323], ["O", 0.6787, 0.8214, 0.966], ["La", 0.3664, 0.469, 0.9336], ["La", 0.2044, 0.1735, 0.6582], ["O", 0.7824, 0.4358, 0.8401], ["O", 0.6751, 0.3106, 0.6258], ["O", 0.013, 0.2312, 0.7522], ["P", 0.7836, 0.3278, 0.8626], ["O", 0.6424, 0.2747, 0.8807], ["O", 0.0006, 0.0091, 0.6261], ["O", 0.9999, 0.2083, 0.6819], ["O", 0.1124, 0.0854, 0.8871], ["O", 0.162, 0.8425, 0.9639], ["La", 0.4534, 0.1616, 0.7567], ["O", 0.1817, 0.8423, 0.6254], ["O", 0.5197, 0.4987, 0.9664], ["O", 0.7691, 0.0092, 0.7958], ["O", 0.8228, 0.6703, 0.6262], ["O", 0.3515, 0.6615, 0.9637], ["La", 0.0162, 0.9679, 0.7315], ["O", 0.0031, 0.5167, 0.6245], ["O", 0.477, 0.6952, 0.7864], ["O", 0.7706, 0.6565, 0.6893], ["La", 0.5269, 0.3807, 0.841], ["O", 0.204, 0.7043, 0.6744], ["P", 0.7442, 0.245, 0.6466], ["La", 0.739, 0.5505, 0.7323], ["O", 0.6631, 0.3051, 0.7316], ["O", 0.8389, 0.668, 0.9652], ["La", 0.245, 0.7441, 0.9304], ["La", 0.0093, 0.6876, 0.8543], ["P", 0.6562, 0.0528, 0.787], ["O", 0.6726, 0.3249, 0.9643], ["O", 0.0477, 0.5537, 0.7653], ["La", 0.481, 0.0014, 0.858], ["O", 0.5229, 0.9798, 0.8071], ["O", 0.0184, 0.5216, 0.9637], ["O", 0.3418, 0.1771, 0.9645], ["O", 0.731, 0.2177, 0.7867], ["La", 0.1925, 0.0478, 0.8167], ["La", 0.8997, 0.0602, 0.8625], ["La", 0.9932, 0.714, 0.6626], ["O", 0.0237, 0.6847, 0.7226], ["La", 0.2591, 0.3808, 0.7274], ["O", 0.636, 0.1086, 0.6624], ["La", 0.403, 0.8615, 0.6526], ["P", 0.4265, 0.5369, 0.7955], ["O", 0.8073, 0.9774, 0.7158], ["O", 0.7658, 0.1905, 0.8476], ["O", 0.224, 0.9429, 0.7767], ["O", 0.245, 0.8681, 0.8361], ["O", 0.4995, 0.656, 0.8919], ["O", 0.162, 0.322, 0.6243]]}, "structure_after_r2scan": {"lattice_angstrom": [[9.228, 5.328, 0.0], [-9.228, 5.328, 0.0], [0.0, 0.0, 46.478]], "sites_fractional": [["Si", 0.9983, 0.5042, 0.5899], ["Si", 0.1637, 0.8314, 0.5907], ["Si", 0.9998, 0.0006, 0.5918], ["Si", 0.1649, 0.3308, 0.59], ["Si", 0.3275, 0.6589, 0.5906], ["Si", 0.3347, 0.1662, 0.5909], ["Si", 0.4967, 0.4954, 0.5896], ["Si", 0.6648, 0.8318, 0.5916], ["Si", 0.4973, 0.9983, 0.5809], ["Si", 0.6651, 0.3335, 0.589], ["Si", 0.8284, 0.6664, 0.5913], ["Si", 0.8342, 0.1704, 0.5894], ["C", 0.1661, 0.6669, 0.576], ["C", 0.3307, 0.9984, 0.5757], ["C", 0.1665, 0.1646, 0.5766], ["C", 0.3304, 0.497, 0.5758], ["C", 0.4969, 0.83, 0.5767], ["C", 0.4996, 0.3302, 0.5758], ["C", 0.6629, 0.6664, 0.5764], ["C", 0.8315, 0.001, 0.5777], ["C", 0.6663, 0.1665, 0.5757], ["C", 0.8295, 0.4994, 0.5762], ["C", 0.9976, 0.8327, 0.577], ["C", 0.9983, 0.3345, 0.5763], ["Si", 0.1663, 0.6664, 0.5359], ["Si", 0.3319, 0.9996, 0.5347], ["Si", 0.1669, 0.1665, 0.5362], ["Si", 0.3324, 0.4992, 0.5357], ["Si", 0.4992, 0.8316, 0.535], ["Si", 0.5001, 0.3334, 0.5356], ["Si", 0.6667, 0.667, 0.5361], ["Si", 0.8339, 0.0002, 0.5364], ["Si", 0.6675, 0.1676, 0.5344], ["Si", 0.8326, 0.5007, 0.5358], ["Si", 0.9994, 0.8331, 0.5364], ["Si", 0.0004, 0.3337, 0.5358], ["C", 0.1667, 0.5, 0.522], ["C", 0.3333, 0.8333, 0.522], ["C", 0.1667, 1.0, 0.522], ["C", 0.3333, 0.3333, 0.522], ["C", 0.5, 0.6667, 0.522], ["C", 0.5, 0.1667, 0.522], ["C", 0.6667, 0.5, 0.522], ["C", 0.8333, 0.8333, 0.522], ["C", 0.6667, 1.0, 0.522], ["C", 0.8333, 0.3333, 0.522], ["C", 0.0, 0.6667, 0.522], ["C", 0.0, 0.1667, 0.522], ["Si", 0.1667, 0.5, 0.4813], ["Si", 0.3333, 0.8333, 0.4813], ["Si", 0.1667, 1.0, 0.4813], ["Si", 0.3333, 0.3333, 0.4813], ["Si", 0.5, 0.6667, 0.4813], ["Si", 0.5, 0.1667, 0.4813], ["Si", 0.6667, 0.5, 0.4813], ["Si", 0.8333, 0.8333, 0.4813], ["Si", 0.6667, 1.0, 0.4813], ["Si", 0.8333, 0.3333, 0.4813], ["Si", 0.0, 0.6667, 0.4813], ["Si", 0.0, 0.1667, 0.4813], ["C", 0.1667, 0.6667, 0.4677], ["C", 0.3333, 0.0, 0.4677], ["C", 0.1667, 0.1667, 0.4677], ["C", 0.3333, 0.5, 0.4677], ["C", 0.5, 0.8333, 0.4677], ["C", 0.5, 0.3333, 0.4677], ["C", 0.6667, 0.6667, 0.4677], ["C", 0.8333, 0.0, 0.4677], ["C", 0.6667, 0.1667, 0.4677], ["C", 0.8333, 0.5, 0.4677], ["C", 0.0, 0.8333, 0.4677], ["C", 0.0, 0.3333, 0.4677], ["Si", 0.1667, 0.6667, 0.4271], ["Si", 0.3333, 0.0, 0.4271], ["Si", 0.1667, 0.1667, 0.4271], ["Si", 0.3333, 0.5, 0.4271], ["Si", 0.5, 0.8333, 0.4271], ["Si", 0.5, 0.3333, 0.4271], ["Si", 0.6667, 0.6667, 0.4271], ["Si", 0.8333, 0.0, 0.4271], ["Si", 0.6667, 0.1667, 0.4271], ["Si", 0.8333, 0.5, 0.4271], ["Si", 0.0, 0.8333, 0.4271], ["Si", 0.0, 0.3333, 0.4271], ["C", 1.0, 0.5, 0.4137], ["C", 0.1667, 0.8333, 0.4137], ["C", 0.0, 0.0, 0.4137], ["C", 0.1667, 0.3333, 0.4137], ["C", 0.3333, 0.6667, 0.4137], ["C", 0.3333, 0.1667, 0.4137], ["C", 0.5, 0.5, 0.4137], ["C", 0.6667, 0.8333, 0.4137], ["C", 0.5, 1.0, 0.4137], ["C", 0.6667, 0.3333, 0.4137], ["C", 0.8333, 0.6667, 0.4137], ["C", 0.8333, 0.1667, 0.4137], ["Si", 1.0, 0.5, 0.3729], ["Si", 0.1667, 0.8333, 0.3729], ["Si", 0.0, 0.0, 0.3729], ["Si", 0.1667, 0.3333, 0.3729], ["Si", 0.3333, 0.6667, 0.3729], ["Si", 0.3333, 0.1667, 0.3729], ["Si", 0.5, 0.5, 0.3729], ["Si", 0.6667, 0.8333, 0.3729], ["Si", 0.5, 1.0, 0.3729], ["Si", 0.6667, 0.3333, 0.3729], ["Si", 0.8333, 0.6667, 0.3729], ["Si", 0.8333, 0.1667, 0.3729], ["C", 0.1667, 0.6667, 0.3594], ["C", 0.3333, 0.0, 0.3594], ["C", 0.1667, 0.1667, 0.3594], ["C", 0.3333, 0.5, 0.3594], ["C", 0.5, 0.8333, 0.3594], ["C", 0.5, 0.3333, 0.3594], ["C", 0.6667, 0.6667, 0.3594], ["C", 0.8333, 0.0, 0.3594], ["C", 0.6667, 0.1667, 0.3594], ["C", 0.8333, 0.5, 0.3594], ["C", 0.0, 0.8333, 0.3594], ["C", 0.0, 0.3333, 0.3594], ["H", 0.1667, 0.6667, 0.3363], ["H", 0.3333, 0.0, 0.3363], ["H", 0.1667, 0.1667, 0.3363], ["H", 0.3333, 0.5, 0.3363], ["H", 0.5, 0.8333, 0.3363], ["H", 0.5, 0.3333, 0.3363], ["H", 0.6667, 0.6667, 0.3363], ["H", 0.8333, 0.0, 0.3363], ["H", 0.6667, 0.1667, 0.3363], ["H", 0.8333, 0.5, 0.3363], ["H", 0.0, 0.8333, 0.3363], ["H", 0.0, 0.3333, 0.3363], ["Si", 0.0055, 0.5083, 0.9986], ["Si", 0.1662, 0.8385, 0.9988], ["Si", 0.0031, 0.0053, 0.9995], ["Si", 0.1645, 0.3343, 0.9982], ["Si", 0.3401, 0.6688, 0.9982], ["Si", 0.3348, 0.171, 0.9993], ["Si", 0.5063, 0.5002, 0.9995], ["Si", 0.6733, 0.8318, 0.9998], ["Si", 0.4999, 0.0008, 0.9995], ["Si", 0.6725, 0.3347, 0.9983], ["Si", 0.8351, 0.6672, 0.9991], ["Si", 0.8301, 0.1625, 0.9995], ["C", 0.1717, 0.6709, 0.0127], ["C", 0.3325, 0.001, 0.0132], ["C", 0.1676, 0.1698, 0.0135], ["C", 0.3336, 0.4987, 0.0126], ["C", 0.5031, 0.8336, 0.0129], ["C", 0.5033, 0.3322, 0.0136], ["C", 0.6676, 0.6643, 0.0143], ["C", 0.8339, 0.9992, 0.0143], ["C", 0.665, 0.165, 0.0138], ["C", 0.8351, 0.4997, 0.0133], ["C", 0.999, 0.834, 0.0137], ["C", 0.997, 0.3334, 0.0126], ["Si", 0.1683, 0.6682, 0.0534], ["Si", 0.3335, 0.0007, 0.0537], ["Si", 0.1674, 0.168, 0.0537], ["Si", 0.3338, 0.5001, 0.0534], ["Si", 0.501, 0.8338, 0.0535], ["Si", 0.5014, 0.3337, 0.0537], ["Si", 0.6675, 0.6667, 0.0541], ["Si", 0.834, 0.0004, 0.0541], ["Si", 0.6668, 0.1671, 0.0539], ["Si", 0.8339, 0.5003, 0.0536], ["Si", 0.0003, 0.834, 0.0538], ["Si", 0.9998, 0.3338, 0.0534], ["C", 0.1667, 0.5, 0.0676], ["C", 0.3333, 0.8333, 0.0676], ["C", 0.1667, 1.0, 0.0676], ["C", 0.3333, 0.3333, 0.0676], ["C", 0.5, 0.6667, 0.0676], ["C", 0.5, 0.1667, 0.0676], ["C", 0.6667, 0.5, 0.0676], ["C", 0.8333, 0.8333, 0.0676], ["C", 0.6667, 1.0, 0.0676], ["C", 0.8333, 0.3333, 0.0676], ["C", 0.0, 0.6667, 0.0676], ["C", 0.0, 0.1667, 0.0676], ["Si", 0.1667, 0.5, 0.1083], ["Si", 0.3333, 0.8333, 0.1083], ["Si", 0.1667, 1.0, 0.1083], ["Si", 0.3333, 0.3333, 0.1083], ["Si", 0.5, 0.6667, 0.1083], ["Si", 0.5, 0.1667, 0.1083], ["Si", 0.6667, 0.5, 0.1083], ["Si", 0.8333, 0.8333, 0.1083], ["Si", 0.6667, 1.0, 0.1083], ["Si", 0.8333, 0.3333, 0.1083], ["Si", 0.0, 0.6667, 0.1083], ["Si", 0.0, 0.1667, 0.1083], ["C", 0.1667, 0.6667, 0.1219], ["C", 0.3333, 0.0, 0.1219], ["C", 0.1667, 0.1667, 0.1219], ["C", 0.3333, 0.5, 0.1219], ["C", 0.5, 0.8333, 0.1219], ["C", 0.5, 0.3333, 0.1219], ["C", 0.6667, 0.6667, 0.1219], ["C", 0.8333, 0.0, 0.1219], ["C", 0.6667, 0.1667, 0.1219], ["C", 0.8333, 0.5, 0.1219], ["C", 0.0, 0.8333, 0.1219], ["C", 0.0, 0.3333, 0.1219], ["Si", 0.1667, 0.6667, 0.1625], ["Si", 0.3333, 0.0, 0.1625], ["Si", 0.1667, 0.1667, 0.1625], ["Si", 0.3333, 0.5, 0.1625], ["Si", 0.5, 0.8333, 0.1625], ["Si", 0.5, 0.3333, 0.1625], ["Si", 0.6667, 0.6667, 0.1625], ["Si", 0.8333, 0.0, 0.1625], ["Si", 0.6667, 0.1667, 0.1625], ["Si", 0.8333, 0.5, 0.1625], ["Si", 0.0, 0.8333, 0.1625], ["Si", 0.0, 0.3333, 0.1625], ["C", 1.0, 0.5, 0.1759], ["C", 0.1667, 0.8333, 0.1759], ["C", 0.0, 0.0, 0.1759], ["C", 0.1667, 0.3333, 0.1759], ["C", 0.3333, 0.6667, 0.1759], ["C", 0.3333, 0.1667, 0.1759], ["C", 0.5, 0.5, 0.1759], ["C", 0.6667, 0.8333, 0.1759], ["C", 0.5, 1.0, 0.1759], ["C", 0.6667, 0.3333, 0.1759], ["C", 0.8333, 0.6667, 0.1759], ["C", 0.8333, 0.1667, 0.1759], ["Si", 1.0, 0.5, 0.2167], ["Si", 0.1667, 0.8333, 0.2167], ["Si", 0.0, 0.0, 0.2167], ["Si", 0.1667, 0.3333, 0.2167], ["Si", 0.3333, 0.6667, 0.2167], ["Si", 0.3333, 0.1667, 0.2167], ["Si", 0.5, 0.5, 0.2167], ["Si", 0.6667, 0.8333, 0.2167], ["Si", 0.5, 1.0, 0.2167], ["Si", 0.6667, 0.3333, 0.2167], ["Si", 0.8333, 0.6667, 0.2167], ["Si", 0.8333, 0.1667, 0.2167], ["C", 0.1667, 0.6667, 0.2303], ["C", 0.3333, 0.0, 0.2303], ["C", 0.1667, 0.1667, 0.2303], ["C", 0.3333, 0.5, 0.2303], ["C", 0.5, 0.8333, 0.2303], ["C", 0.5, 0.3333, 0.2303], ["C", 0.6667, 0.6667, 0.2303], ["C", 0.8333, 0.0, 0.2303], ["C", 0.6667, 0.1667, 0.2303], ["C", 0.8333, 0.5, 0.2303], ["C", 0.0, 0.8333, 0.2303], ["C", 0.0, 0.3333, 0.2303], ["H", 0.1667, 0.6667, 0.2533], ["H", 0.3333, 0.0, 0.2533], ["H", 0.1667, 0.1667, 0.2533], ["H", 0.3333, 0.5, 0.2533], ["H", 0.5, 0.8333, 0.2533], ["H", 0.5, 0.3333, 0.2533], ["H", 0.6667, 0.6667, 0.2533], ["H", 0.8333, 0.0, 0.2533], ["H", 0.6667, 0.1667, 0.2533], ["H", 0.8333, 0.5, 0.2533], ["H", 0.0, 0.8333, 0.2533], ["H", 0.0, 0.3333, 0.2533], ["O", 0.8287, 0.3517, 0.6683], ["O", 0.0041, 0.0125, 0.9652], ["La", 0.4916, 0.1781, 0.9336], ["La", 0.7263, 0.7874, 0.8044], ["La", 0.2444, 0.7669, 0.7913], ["O", 0.4333, 0.9496, 0.9053], ["O", 0.3024, 0.4193, 0.6789], ["La", 0.5617, 0.8002, 0.7307], ["O", 0.487, 0.473, 0.6234], ["O", 0.9014, 0.4111, 0.8797], ["O", 0.3176, 0.3485, 0.8826], ["O", 0.049, 0.7461, 0.8999], ["O", 0.2557, 0.1823, 0.73], ["O", 0.0985, 0.5671, 0.8262], ["O", 0.2515, 0.7111, 0.7379], ["O", 0.5305, 0.8039, 0.6826], ["La", 0.5378, 0.6008, 0.6632], ["O", 0.1531, 0.3377, 0.9633], ["O", 0.8069, 0.1239, 0.9042], ["O", 0.5384, 0.5307, 0.7923], ["La", 0.8181, 0.9723, 0.6647], ["O", 0.1689, 0.505, 0.9095], ["O", 0.62, 0.8545, 0.8555], ["La", 0.8251, 0.2283, 0.7181], ["O", 0.7934, 0.7902, 0.759], ["O", 0.6526, 0.6369, 0.8586], ["O", 0.4011, 0.2327, 0.8036], ["P", 0.0868, 0.6106, 0.7335], ["O", 0.7584, 0.8311, 0.8963], ["O", 0.0581, 0.4745, 0.7159], ["La", 0.9411, 0.8397, 0.9333], ["P", 0.6246, 0.7417, 0.8764], ["O", 0.054, 0.2456, 0.8333], ["La", 0.9423, 0.3343, 0.933], ["O", 0.8122, 0.1442, 0.965], ["La", 0.9771, 0.3333, 0.7936], ["La", 0.1745, 0.4615, 0.8605], ["O", 0.0298, 0.958, 0.6849], ["O", 0.3233, 0.1419, 0.8615], ["O", 0.9317, 0.8729, 0.8327], ["O", 0.5016, 0.5607, 0.7271], ["O", 0.2664, 0.4501, 0.7806], ["O", 0.6511, 0.8337, 0.6262], ["O", 0.3307, 0.6556, 0.6254], ["P", 0.2639, 0.1809, 0.8902], ["O", 0.4936, 0.9986, 0.9644], ["O", 0.8222, 0.1893, 0.6258], ["La", 0.1102, 0.4614, 0.6598], ["O", 0.3404, 0.1523, 0.6251], ["O", 0.5711, 0.0121, 0.7557], ["O", 0.3781, 0.5313, 0.8294], ["La", 0.6373, 0.9404, 0.932], ["O", 0.685, 0.824, 0.9654], ["La", 0.3502, 0.4688, 0.9332], ["La", 0.1999, 0.1801, 0.659], ["O", 0.7619, 0.4415, 0.8401], ["O", 0.6688, 0.3104, 0.6249], ["O", 0.998, 0.226, 0.7524], ["P", 0.7609, 0.3307, 0.8621], ["O", 0.618, 0.2762, 0.8799], ["O", 0.9962, 0.0068, 0.6267], ["O", 0.9904, 0.2116, 0.6826], ["O", 0.095, 0.0959, 0.8881], ["O", 0.1568, 0.8438, 0.9639], ["La", 0.4358, 0.1714, 0.7566], ["O", 0.1767, 0.8414, 0.6252], ["O", 0.5124, 0.4948, 0.9651], ["O", 0.7438, 0.016, 0.7957], ["O", 0.8198, 0.6669, 0.6256], ["O", 0.3506, 0.6687, 0.963], ["La", 0.0007, 0.9938, 0.7326], ["O", 0.9951, 0.5143, 0.6241], ["O", 0.4568, 0.7112, 0.7882], ["O", 0.7573, 0.6784, 0.6882], ["La", 0.5054, 0.387, 0.8404], ["O", 0.1881, 0.7054, 0.6748], ["P", 0.734, 0.2433, 0.6457], ["La", 0.7253, 0.5655, 0.7313], ["O", 0.6455, 0.3185, 0.7307], ["O", 0.8351, 0.6637, 0.9648], ["La", 0.2244, 0.7382, 0.9295], ["La", 0.9868, 0.6909, 0.8542], ["P", 0.6352, 0.0641, 0.7864], ["O", 0.6782, 0.3236, 0.9635], ["O", 0.0264, 0.556, 0.7647], ["La", 0.4606, 0.0055, 0.858], ["O", 0.5006, 0.9981, 0.8062], ["O", 0.0171, 0.524, 0.964], ["O", 0.3373, 0.178, 0.9646], ["O", 0.7153, 0.2296, 0.7853], ["La", 0.1698, 0.0529, 0.8167], ["La", 0.8781, 0.0638, 0.8631], ["La", 0.9839, 0.7293, 0.6629], ["O", 0.0006, 0.678, 0.721], ["La", 0.248, 0.3927, 0.7276], ["O", 0.6206, 0.1054, 0.6603], ["La", 0.385, 0.86, 0.6532], ["P", 0.4055, 0.5517, 0.7965], ["O", 0.7836, 0.9897, 0.7154], ["O", 0.7461, 0.1959, 0.8468], ["O", 0.2002, 0.9508, 0.7763], ["O", 0.2238, 0.8704, 0.8362], ["O", 0.4891, 0.6728, 0.8953], ["O", 0.1548, 0.3227, 0.6245]]}, "definitions": "The barrier for holes is the channel's valence edge less the insulator's, and that for electrons is the insulator's conduction edge less the channel's. By our own rule, the glass's valence edge passes over one filled level for every 20 anions, which in oxides usually puts it 0.2 to 0.7 eV under the highest, and with nitrogen can put it further. Its conduction edge passes over up to as many empty levels that are spread over fewer than ten atoms.", "run_times": ["r²SCAN and HSE06 on the channel's crystal (8 atoms): 8 s on 16 vCPUs (Intel Xeon).", "melt, quench and vibrations of the glass with PET-MAD, 6 runs (97 atoms): 1,382 to 1,600 s each on 4 vCPUs (Intel Xeon).", "r²SCAN relaxation of the glass in the DFT code, 6 runs (97 atoms): 330 to 1,304 s each on 16 vCPUs (Intel Xeon).", "levels of the glass in the DFT code, once with HSE06 and twice with dielectric-dependent PBE0, 6 runs (97 atoms): 269 to 542 s each on 16 vCPUs (AMD EPYC, Intel Xeon).", "melt and quench of the insulator on the channel with PET-MAD, 10 runs (272 atoms): 745 to 1,387 s each on 16 vCPUs (AMD EPYC, Intel Xeon).", "r²SCAN relaxation of the stack in the DFT code, 10 runs (368 atoms): 270 to 1,021 s each on 16 vCPUs (AMD EPYC, Intel Xeon)."]}